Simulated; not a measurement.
{"formula": "SrCo4As12", "space_group": "Im-3", "property": "Bader charges", "method": {"name": "r²SCAN, with Bader's analysis of the density", "program": "our DFT code", "known_error": "In our tests on over 100 crystals, our DFT code's and VASP's mean charges of an element differed by 0.01 e in the median, and by about 0.3 e at most, in perchlorates, where our DFT code's match a calculation with all the electrons."}, "notes": ["A Bader charge is not an oxidation state: in a salt it's usually smaller, and in an alloy it also counts how the atoms share the space.", "Our own script averages the atoms' charges, and gives any maximum of the density on a bond between two like atoms of a non-metal or metalloid to those atoms.", "Electrons between the atoms, as in an electride, count as an atom's unless the density has a maximum there.", "The remaining notes are on the crystal's structure and ground state.", "r²SCAN puts the magnetic metals Cr, Fe and Co too low in energy beside many of their compounds, so one that has been made can seem unstable, most of all where that element is among its competing phases.", "r²SCAN can give a metal moments that are too large, or that the real one lacks, and can choose the wrong order."], "structure": {"cell": {"a": 8.336}, "sites": [["Sr", "2a", 0, 0, 0], ["Co", "8c", 0.25, 0.25, 0.25], ["As", "24g", 0, 0.1537, 0.347]], "relaxed_in": "r²SCAN", "starting_structure": "a calculated one from the Alexandria database"}, "values": {"mean_charges_e": {"Sr": 1.41, "Co": 0.14, "As": -0.16}, "mean_basin_volumes_Å3": {"Sr": 16.6, "Co": 11.6, "As": 18.9}}, "ground_state": {"method": "r²SCAN", "program": "our DFT code", "energy_above_hull_meV_per_atom": 51, "magnetic_order": "ferromagnetic"}, "run_times": {"this_property": ["Our DFT code, r²SCAN single point with Bader charges (17 atoms, 8×8×8 k-mesh, spin-polarised): 39 s on 16 vCPUs (AMD EPYC)."]}}